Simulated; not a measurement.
{"formula": "TaVCoPt", "space_group": "Pmmm", "property": "a calculation that gave no result", "of": {"calculation": "magnetocrystalline anisotropy", "settings": {"functional": "r2SCAN", "self-consistent": false}}, "method": {"name": "magnetocrystalline anisotropy, for the crystal as relaxed in r²SCAN", "program": "dft"}, "notes": ["The remaining notes are on the crystal's structure and ground state.", "r²SCAN puts the magnetic metals Cr, Fe and Co too low in energy beside many of their compounds, so one that has been made can seem unstable, most of all where that element is among its competing phases.", "r²SCAN can give a metal moments that are too large, or that the real one lacks, and can choose the wrong order."], "caution": "The crystal's structure or ground state is in some doubt; see the notes after the results.", "structure": {"cell": {"a": 3.801, "b": 3.82, "c": 3.908}, "sites": [["Ta", "1a", 0, 0, 0], ["V", "1d", 0.5, 0, 0.5], ["Co", "1f", 0.5, 0.5, 0], ["Pt", "1g", 0, 0.5, 0.5]], "relaxed_in": "r²SCAN", "starting_structure": "a calculated one from the Alexandria database"}, "ground_state": {"method": "r²SCAN", "program": "dft", "energy_above_hull_meV_per_atom": 67, "magnetic_order": "antiferromagnetic"}, "notes_on_the_results": {"notes": ["The anisotropy is not settled, since the spins' response to spin–orbit coupling comes out unstable. An unstable response may be the method's fault, or the calculated collinear order may be no minimum.", "The remaining notes are on the crystal's structure and ground state.", "In its magnetic order, a distortion shifts atoms by up to 0.04 Å, which is averaged out in the structure that is given."]}, "run_times": {"this_calculation": ["r²SCAN single point with force-theorem magnetic anisotropy, stopped by an error, 3 runs (16 atoms, 250 k-points, spin-polarised): 64 s to 5.9 min each on 16 vCPUs (Intel Xeon), summing to 10 min."]}}